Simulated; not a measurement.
{"series": "Loss of H from HfH3Z as a radical, in the gas", "what_changes": "the ligand Z, which stays", "about": "These values are gathered from the members' own records, and the series may have further members that aren't given here. A pair of members is compared in the methods that have both. The methods disagree on it if two put it in opposite orders, each by more than any stated margin, and it's otherwise too close to tell if one is within that margin. Signs are counted likewise. A percentage is null where the mean size is within the margin. Agreement between methods doesn't show that they're right.", "quantities": [{"quantity": "the reaction's enthalpy at 298 K, in kJ/mol", "methods_and_checks": ["Single points, in Gaussian bases, on PBE0-D3(BJ) structures, with shared vibrational and spin–orbit terms. CCSD(T) is in a triple-zeta basis, with MP2's correction to quadruple zeta. A member may never have been made. The check that follows covers only the members that are marked as within it. On 30 measured transition metals' bond enthalpies (nearly all to F, Cl or methyl, and none of them to Zr or Hf), ωB97M-V is off by a mean of 18 kJ/mol (4.8%), and passes the marks that were set beforehand."], "members": [{"member": "HfCpH3 (Z = Cp)", "ωB97M-V": 333.7, "PBE0-D3(BJ)": 318.5, "r²SCAN-D4": 321.3, "ωB97M(2)": 332.4, "CCSD(T)": 331.7}, {"member": "Hf(MeCp)H3 (Z = MeCp, methylcyclopentadienyl)", "ωB97M-V": 334.7, "PBE0-D3(BJ)": 319.4, "r²SCAN-D4": 322.1, "ωB97M(2)": 333.4, "CCSD(T)": 332.6}, {"member": "HfH4 (Z = H)", "ωB97M-V": 333.1, "PBE0-D3(BJ)": 318.0, "r²SCAN-D4": 320.9, "ωB97M(2)": 330.6, "CCSD(T)": 333.7}], "agreement": {"margin": 4.0, "all methods": {"on_each_member's_sign": {"agree": 3, "disagree": 0}, "on_each_pair's_order": {"agree": 0, "disagree": 0, "too_close_to_tell": 3}}, "PBE0-D3(BJ) against ωB97M-V": {"on_each_member's_sign": {"agree": 3, "disagree": 0}, "on_each_pair's_order": {"agree": 0, "disagree": 0, "too_close_to_tell": 3}, "mean_difference": -15.2, "mean_absolute_difference_as_percent_of_the_mean_size": 4.6, "mean_absolute_difference_in_changes_between_members_as_percent_of_their_mean_size": null}, "r²SCAN-D4 against ωB97M-V": {"on_each_member's_sign": {"agree": 3, "disagree": 0}, "on_each_pair's_order": {"agree": 0, "disagree": 0, "too_close_to_tell": 3}, "mean_difference": -12.4, "mean_absolute_difference_as_percent_of_the_mean_size": 3.7, "mean_absolute_difference_in_changes_between_members_as_percent_of_their_mean_size": null}, "ωB97M(2) against ωB97M-V": {"on_each_member's_sign": {"agree": 3, "disagree": 0}, "on_each_pair's_order": {"agree": 0, "disagree": 0, "too_close_to_tell": 3}, "mean_difference": -1.7, "mean_absolute_difference_as_percent_of_the_mean_size": 0.5, "mean_absolute_difference_in_changes_between_members_as_percent_of_their_mean_size": null}, "CCSD(T) against ωB97M-V": {"on_each_member's_sign": {"agree": 3, "disagree": 0}, "on_each_pair's_order": {"agree": 0, "disagree": 0, "too_close_to_tell": 3}, "mean_difference": -1.17, "mean_absolute_difference_as_percent_of_the_mean_size": 0.5, "mean_absolute_difference_in_changes_between_members_as_percent_of_their_mean_size": null}}}, {"quantity": "the length of the bond that breaks, in Å", "methods_and_checks": ["Relaxed in PBE0-D3(BJ), in the DFT code. On 33 measured gas-phase bond lengths, PBE0-D3(BJ) is off by a mean of 0.009 Å (0.5%), and passes the marks that were set beforehand."], "members": [{"member": "HfCpH3 (Z = Cp)", "PBE0-D3(BJ)": 1.85}, {"member": "Hf(MeCp)H3 (Z = MeCp, methylcyclopentadienyl)", "PBE0-D3(BJ)": 1.852}, {"member": "HfH4 (Z = H)", "PBE0-D3(BJ)": 1.832}]}]}